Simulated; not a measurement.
{"material": "amorphous Nb₀.₅Zr₀.₅O₁.₃₇N₀.₅₉ on monolayer WSe₂", "family": "amorphous insulators on monolayer channels", "design": {"channel": "WSe2", "host": "Nb", "guest": "Zr", "share": 0.5, "nitrogen": 0.3}, "what": "one cell of amorphous Nb₀.₅Zr₀.₅O₁.₃₇N₀.₅₉", "formula": "Nb17Zr17N19O48", "method": "Quenched from the melt with the learned potential PET-MAD, which also gave the vibrations, and relaxed with its cell in r²SCAN (our DFT code). The gap with vibrations is from one snapshot, so its difference from the gap at rest is noisy. A gap is at Γ. It passes over one filled level for every 20 anions, and up to as many empty ones that are spread over fewer than ten atoms. The optical permittivity is from r²SCAN in VASP.", "check_against_measurements": {"summary": "This method failed its check, against 20 barriers for holes by photoemission on MoS₂ and WS₂ of one or more layers. A change of insulator was 1.31 eV off (root mean square), where 0.5 was allowed and predicting no change gives 1.28. The values were 1.0 eV off, and the worst, one each of TiO₂ and ZnO, 2.5 eV. Three changes of channel on silica were 0.95 eV off, against 0.57. Six conduction edges by internal photoemission were from 0.4 eV too low to 1.4 eV too high. These figures are from before hydrogen was tethered to the anions in the melt. The channel's gap, which the barrier for electrons subtracts, is unchecked, as are the density, the permittivity and the bonds.", "properties": {}}, "caveats": ["By our own rule, a cell is partly crystallised if its cations' strongest Bragg peak is over half a perfect crystal's. Glassy ones have 0.15 to 0.4 of it, and some lie between.", "The hybrid's gaps of these glasses can miss those of real films by about 2 eV either way. Silica's is 9.9 eV against a measured 8.9 (Afanas'ev and Stesmans, 2000)."], "quench_ps": 14.1, "partly_crystallised": false, "gap_ev": {"r2scan": 2.614, "hse06": 3.395, "dielectric_dependent_pbe0": 3.605, "dielectric_dependent_pbe0_with_vibrations": 3.133}, "cations": {"Nb": {"anions_around": 5.706, "median_bond_angstrom": 1.99}, "Zr": {"anions_around": 6.412, "median_bond_angstrom": 2.152}}, "largest_force_left_ev_angstrom": 0.346, "structure_from_learned_potential": {"lattice_angstrom": [[11.183, 0.0, 0.0], [0.0, 11.183, 0.0], [0.0, 0.0, 11.183]], "sites_fractional": [["O", 0.7093, 0.5101, 0.4185], ["N", 0.8286, 0.8628, 0.9495], ["N", 0.3238, 0.7463, 0.9188], ["O", 0.9656, 0.3386, 0.5093], ["Zr", 0.2594, 0.8906, 0.8041], ["N", 0.2707, 0.9679, 0.0206], ["O", 0.667, 0.7078, 0.7216], ["O", 0.5543, 0.3925, 0.0269], ["N", 0.5598, 0.1038, 0.281], ["Nb", 0.1979, 0.823, 0.0657], ["Nb", 0.8602, 0.0768, 0.5741], ["O", 0.872, 0.7933, 0.3435], ["O", 0.3702, 0.0408, 0.7916], ["Nb", 0.6417, 0.9762, 0.3359], ["O", 0.8929, 0.5622, 0.2944], ["O", 0.5414, 0.281, 0.4576], ["Nb", 0.1885, 0.0998, 0.5274], ["O", 0.4438, 0.8425, 0.717], ["O", 0.0048, 0.3303, 0.829], ["O", 0.7716, 0.2223, 0.5647], ["Zr", 0.8845, 0.3427, 0.6752], ["O", 0.5637, 0.8629, 0.975], ["O", 0.3349, 0.5182, 0.0872], ["Nb", 0.0333, 0.1441, 0.8491], ["O", 0.3284, 0.093, 0.2087], ["Nb", 0.343, 0.5805, 0.931], ["Zr", 0.9841, 0.518, 0.4554], ["O", 0.2023, 0.7524, 0.6903], ["N", 0.5422, 0.6106, 0.2573], ["O", 0.651, 0.2429, 0.8229], ["Zr", 0.1027, 0.602, 0.7121], ["N", 0.8705, 0.2552, 0.2699], ["N", 0.4962, 0.5206, 0.5283], ["Zr", 0.8704, 0.4205, 0.1809], ["Nb", 0.873, 0.1292, 0.1512], ["O", 0.5222, 0.9331, 0.4696], ["Nb", 0.7158, 0.879, 0.0646], ["Zr", 0.8376, 0.8101, 0.5465], ["Zr", 0.6027, 0.2664, 0.6302], ["Zr", 0.1261, 0.3856, 0.9533], ["O", 0.1908, 0.1811, 0.6775], ["Nb", 0.7494, 0.6715, 0.3302], ["N", 0.7774, 0.9848, 0.4582], ["O", 0.6336, 0.0638, 0.0316], ["Zr", 0.554, 0.4377, 0.3607], ["Zr", 0.6649, 0.5861, 0.583], ["Nb", 0.9601, 0.8551, 0.8352], ["Zr", 0.4553, 0.0291, 0.0933], ["N", 0.4406, 0.1946, 0.0043], ["O", 0.8591, 0.9378, 0.6831], ["O", 0.3758, 0.1135, 0.5222], ["O", 0.7195, 0.7305, 0.1561], ["N", 0.0081, 0.1012, 0.488], ["O", 0.9027, 0.1647, 0.7311], ["O", 0.7793, 0.5282, 0.0442], ["O", 0.9521, 0.7269, 0.7306], ["N", 0.0355, 0.1029, 0.2348], ["N", 0.1798, 0.1966, 0.9197], ["N", 0.9788, 0.1018, 0.0013], ["O", 0.3474, 0.7404, 0.4248], ["Zr", 0.002, 0.9362, 0.3375], ["Nb", 0.0294, 0.2477, 0.3611], ["O", 0.0808, 0.984, 0.7859], ["N", 0.4223, 0.3458, 0.2549], ["Zr", 0.401, 0.1896, 0.3537], ["N", 0.6674, 0.7472, 0.4552], ["O", 0.2126, 0.2981, 0.114], ["O", 0.2668, 0.9446, 0.6103], ["O", 0.0541, 0.4088, 0.3163], ["O", 0.6764, 0.4233, 0.2163], ["O", 0.5788, 0.0848, 0.6565], ["O", 0.3179, 0.3891, 0.902], ["O", 0.0885, 0.8595, 0.1894], ["O", 0.7167, 0.4225, 0.6655], ["O", 0.4407, 0.5821, 0.7771], ["O", 0.2271, 0.4824, 0.6457], ["N", 0.2064, 0.2116, 0.3996], ["O", 0.7793, 0.2566, 0.0536], ["O", 0.0044, 0.4206, 0.0691], ["Nb", 0.6259, 0.2305, 0.9804], ["Zr", 0.1679, 0.1181, 0.0983], ["O", 0.1651, 0.5558, 0.8804], ["N", 0.7857, 0.9859, 0.2007], ["O", 0.5319, 0.8793, 0.2218], ["N", 0.4344, 0.317, 0.6938], ["Nb", 0.3916, 0.4733, 0.6538], ["O", 0.9698, 0.4993, 0.6564], ["Nb", 0.4402, 0.7429, 0.2857], ["Nb", 0.6281, 0.5415, 0.0963], ["Zr", 0.3312, 0.2127, 0.8129], ["Nb", 0.379, 0.3454, 0.0938], ["N", 0.0933, 0.8044, 0.9294], ["O", 0.5265, 0.6197, 0.9785], ["O", 0.3205, 0.7444, 0.1737], ["O", 0.1776, 0.949, 0.4015], ["Nb", 0.4564, 0.9846, 0.6112], ["O", 0.012, 0.8475, 0.5065], ["O", 0.8508, 0.6319, 0.5221], ["Zr", 0.1944, 0.799, 0.5095], ["Zr", 0.538, 0.7472, 0.8367], ["O", 0.1113, 0.6297, 0.507]]}, "structure_after_r2scan": {"lattice_angstrom": [[10.606, -0.044, 0.128], [-0.044, 11.692, 0.272], [0.128, 0.272, 10.98]], "sites_fractional": [["O", 0.7274, 0.5029, 0.3942], ["N", 0.7807, 0.81, 0.9248], ["N", 0.3212, 0.7391, 0.9431], ["O", 0.9859, 0.3515, 0.5248], ["Zr", 0.2924, 0.8838, 0.8186], ["N", 0.286, 0.9553, 0.0129], ["O", 0.6881, 0.7168, 0.6773], ["O", 0.5651, 0.3893, 0.9947], ["N", 0.5635, 0.0715, 0.2678], ["Nb", 0.2028, 0.8176, 0.0935], ["Nb", 0.8356, 0.0752, 0.5804], ["O", 0.9088, 0.8097, 0.2961], ["O", 0.389, 0.0459, 0.7901], ["Nb", 0.6513, 0.9441, 0.3229], ["O", 0.9327, 0.5911, 0.2896], ["O", 0.5527, 0.2699, 0.4416], ["Nb", 0.1885, 0.0873, 0.5278], ["O", 0.4759, 0.8505, 0.7377], ["O", 0.9866, 0.381, 0.8198], ["O", 0.7803, 0.2308, 0.5619], ["Zr", 0.8768, 0.3503, 0.6785], ["O", 0.5637, 0.8902, 0.979], ["O", 0.3728, 0.5025, 0.0611], ["Nb", 0.0206, 0.0869, 0.8362], ["O", 0.3293, 0.0944, 0.2007], ["Nb", 0.3352, 0.5871, 0.9152], ["Zr", 0.9895, 0.5312, 0.4593], ["O", 0.2091, 0.7373, 0.7093], ["N", 0.505, 0.5819, 0.2345], ["O", 0.6837, 0.2565, 0.801], ["Zr", 0.0855, 0.5967, 0.7181], ["N", 0.8501, 0.2738, 0.3024], ["N", 0.4878, 0.5094, 0.51], ["Zr", 0.8639, 0.4474, 0.2145], ["Nb", 0.8622, 0.1683, 0.1826], ["O", 0.541, 0.9279, 0.4832], ["Nb", 0.75, 0.9317, 0.0357], ["Zr", 0.8445, 0.8099, 0.5929], ["Zr", 0.5976, 0.2647, 0.6206], ["Zr", 0.1005, 0.3725, 0.9556], ["O", 0.1733, 0.1441, 0.6946], ["Nb", 0.7874, 0.7001, 0.2903], ["N", 0.7865, 0.9606, 0.4683], ["O", 0.6509, 0.0751, 0.0183], ["Zr", 0.5536, 0.4255, 0.3487], ["Zr", 0.6689, 0.5819, 0.5525], ["Nb", 0.9621, 0.8322, 0.8809], ["Zr", 0.4668, 0.0165, 0.0856], ["N", 0.4445, 0.1908, 0.9884], ["O", 0.8637, 0.9525, 0.7015], ["O", 0.3887, 0.1074, 0.5248], ["O", 0.7093, 0.8339, 0.1782], ["N", 0.9992, 0.104, 0.4945], ["O", 0.9156, 0.1731, 0.7354], ["O", 0.7561, 0.6073, 0.1373], ["O", 0.9562, 0.7342, 0.7395], ["N", 0.0342, 0.1392, 0.2357], ["N", 0.1264, 0.177, 0.9311], ["N", 0.9158, 0.9989, 0.961], ["O", 0.3516, 0.7385, 0.4479], ["Zr", 0.9861, 0.9626, 0.3462], ["Nb", 0.0371, 0.2608, 0.3738], ["O", 0.1012, 0.9401, 0.8028], ["N", 0.4308, 0.3265, 0.2385], ["Zr", 0.4175, 0.1746, 0.3433], ["N", 0.6289, 0.7352, 0.3826], ["O", 0.2047, 0.288, 0.1099], ["O", 0.2822, 0.936, 0.6229], ["O", 0.0511, 0.4158, 0.3178], ["O", 0.6706, 0.4101, 0.192], ["O", 0.617, 0.0838, 0.6482], ["O", 0.2908, 0.3636, 0.8957], ["O", 0.1048, 0.9282, 0.1853], ["O", 0.6966, 0.4255, 0.6431], ["O", 0.4281, 0.5669, 0.764], ["O", 0.2057, 0.4736, 0.6422], ["N", 0.2123, 0.2124, 0.4101], ["O", 0.7907, 0.2521, 0.0399], ["O", 0.9719, 0.4207, 0.0762], ["Nb", 0.6343, 0.243, 0.96], ["Zr", 0.172, 0.0917, 0.1079], ["O", 0.1583, 0.5488, 0.8889], ["N", 0.8114, 0.015, 0.2282], ["O", 0.4793, 0.8736, 0.2316], ["N", 0.4196, 0.3062, 0.6898], ["Nb", 0.3788, 0.4619, 0.6469], ["O", 0.9284, 0.524, 0.6415], ["Nb", 0.4568, 0.7291, 0.3119], ["Nb", 0.594, 0.5369, 0.0968], ["Zr", 0.3123, 0.2012, 0.814], ["Nb", 0.3746, 0.3286, 0.0756], ["N", 0.0604, 0.7645, 0.9967], ["O", 0.5632, 0.6293, 0.9491], ["O", 0.2845, 0.7298, 0.2089], ["O", 0.1856, 0.9627, 0.4152], ["Nb", 0.4766, 0.9872, 0.6202], ["O", 0.0114, 0.8489, 0.5074], ["O", 0.8386, 0.6677, 0.4827], ["Zr", 0.1984, 0.8032, 0.5292], ["Zr", 0.6061, 0.7706, 0.8518], ["O", 0.1099, 0.6406, 0.5198]]}, "run_times": ["r²SCAN and HSE06 on the channel in our DFT code, 2 runs (3 to 12 atoms): 24 to 45 s each on 16 vCPUs (AMD EPYC, Intel Xeon).", "melt, quench and vibrations of the glass with PET-MAD, 6 runs (101 atoms): 1,471 to 3,587 s each on 4 vCPUs (AMD EPYC).", "r²SCAN relaxation of the glass in our DFT code, 6 runs (101 atoms): 143 to 1,300 s each on 16 vCPUs (AMD EPYC, Intel Xeon).", "levels of the glass in our DFT code, once with HSE06 and twice with dielectric-dependent PBE0, 6 runs (101 atoms): 214 to 503 s each on 16 vCPUs (AMD EPYC, Intel Xeon).", "melt and quench of the film with PET-MAD, 16 runs (130 atoms): 1,926 to 2,687 s each on 4 vCPUs (AMD EPYC).", "relaxation of the sheet on the film with PET-MAD and D3, 16 runs (166 atoms): 415 to 777 s each on 4 vCPUs (AMD EPYC).", "r²SCAN+rVV10 relaxation of the stack in our DFT code, 16 runs (166 atoms): 71 to 178 s each on 16 vCPUs (AMD EPYC, Intel Xeon)."]}